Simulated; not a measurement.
{"formula": "Pb2MnPuO6", "space_group": "C2/m", "property": "band gap", "method": {"name": "HSE06, without phonons or spin–orbit coupling", "program": "dft", "known_error": "We have no test on such magnets, and in our tests on four magnetic dioxides of actinides HSE06 missed the measured gap by 0.3 eV on average."}, "notes": ["Whether the gap is direct is judged in the zone of the magnetic cell, which is twice as large as the crystal's primitive cell and folds its bands.", "Spin–orbit coupling, which is left out, may narrow this gap.", "In our tests on 186 insulators with lead, it took 0.3 eV off the gap in the median, and up to 1.4.", "Excitations within a partly filled d shell can absorb light far below this gap.", "The remaining notes are on the crystal's structure and ground state.", "A partly filled 5f shell has several states in r²SCAN, and a calculation can end in one that is up to 0.1 eV per atom above the lowest, with another gap and another ranking of the magnetic orders.", "r²SCAN puts the filled 5f levels of plutonium too high and the empty ones too low, so the real gap may be much wider than r²SCAN's, as it was by 1.5 to 2 eV in our tests of three dioxides.", "r²SCAN+U can choose the wrong magnetic order, or give one to a crystal that really has none."], "caution": "The crystal's structure or ground state is in some doubt; see the notes after the results.", "values": {"band_gap_eV": 2.72, "gap_type": "indirect", "least_direct_gap_eV": 2.8, "band_gap_with_spin_orbit_eV": null, "sizes_of_the_largest_moments_within_atomic_spheres_μB": {"Mn": 3.33, "Pu": 2.68, "O": 0.14}}, "structure": {"cell": {"a": 9.909, "b": 5.718, "c": 6.038, "beta": 123.43}, "sites": [["Pb", "4i", 0.262, 0, 0.8064], ["Mn", "2a", 0, 0, 0], ["Pu", "2d", 0, 0.5, 0.5], ["O", "4i", 0.2724, 0, 0.3422], ["O", "8j", 0.0552, 0.2368, 0.8324]], "relaxed_in": "r²SCAN+U (U = 1.7 eV on Mn)", "starting_structure": "a calculated one from the Alexandria database"}, "ground_state": {"method": "r²SCAN+U", "program": "dft", "energy_above_hull_meV_per_atom": 95, "band_gap_eV": 1.27, "band_gap_with_spin_orbit_eV": 1.2, "magnetic_order": "antiferromagnetic"}, "notes_on_the_results": {"notes": ["HSE06 with spin–orbit coupling isn't set up here for magnets. The change that the coupling makes in r²SCAN+U would leave a gap of 2.65 eV, but what it does to this partly filled shell there needn't hold in HSE06.", "The remaining notes are on the crystal's structure and ground state.", "The ground state's moments on plutonium are the spins alone, without the orbital moments that spin–orbit coupling brings. The real moments on plutonium, and their order, may be quite different, or they may vanish."]}, "run_times": {"this_property": ["HSE06 single point with band energies, 2 runs (20 atoms, 24 k-points, bands at 5 k-points, spin-polarised): 11 to 19 min each on 16 vCPUs (Intel Xeon).", "PBEsol+U single point, 2 runs (20 atoms, 8 k-points, spin-polarised): 21 to 73 s each on 4 vCPUs (Intel Xeon).", "PBEsol+U search for the lowest filling of the orbitals (20 atoms, 8 k-points, spin-polarised, light settings): 2.2 min on 4 vCPUs (Intel Xeon).", "Together these used 8.3 vCPU-hours."]}}